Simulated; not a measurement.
{"formula": "Y6In2O", "space_group": "Fm-3m", "property": "optical response and colour of a metal", "method": {"name": "r²SCAN", "program": "dft", "known_error": "In our tests on 21 metals, its reflectance near 633 nm missed the measured one by 4 percentage points in the median, but by 19 to 28 in copper, TiN and AuAl₂, and in an earlier test by 38 in VN."}, "notes": ["The spectrum is that of independent particles, without local fields or spin–orbit coupling. The free electrons' damping isn't calculated, but taken as 0.1 eV. The transitions between bands are smeared by 0.1 eV, and their lifetimes, which would smooth peaks and dips, are left out.", "A reflectance is a flat surface's at normal incidence, and the colour is that of its mirror reflection in daylight. They and ε are means over polarisations. The film is free-standing and has that mean ε, and the sunlight is AM1.5G. The sphere is far smaller than the wavelength, and a value for a range is a mean over photon energy.", "These are the figures of the magnetic order that is given, and can change much with that order. The plasma energy and colour can be far off if the moments are false.", "The lowest plasmon is taken as the first energy at which ε₁ rises through zero with an ε₂ under 2, or under 5 if that zero is sharp. The strongest peak of energy loss can lie far higher. Over 8 eV ε₁ often grazes zero, so the plasmon can be many eV wide, and another zero could have counted. Its energy hasn't been tested against measurement."], "caution": "The crystal's structure or ground state is in some doubt; see the notes after the results.", "values": {"unscreened_plasma_energy_of_free_electrons_eV": 2.27, "lowest_plasmon_eV": 12.92, "interband_onset_eV": null, "reflectance_percent": {"450 nm": 43, "550 nm": 54, "633 nm": 53, "650 nm": 53}, "permittivity_at_633_nm": {"ε1": -1.5, "ε2": 17}, "interband_ε2": {"0.5 eV": 26, "0.75 eV": 30, "1 eV": 26, "1.25 eV": 24, "1.5 eV": 28, "2 eV": 17, "3 eV": 7.2, "5 eV": 9.9}, "plasmonic_quality_−ε1/ε2_at_633_nm": 0.09, "colour_CIELAB": {"L*": 78, "a*": -4, "b*": 11, "C*": 11}, "sunlight_absorbed_by_an_opaque_piece_percent": 48, "daylight_through_a_10_nm_film_percent": 31, "absorption_of_a_small_sphere_in_water_um2_per_um3": {"400 to 700 nm": 24, "700 to 1350 nm": 5.1}, "mean_interband_ε2_from_800_to_2500_nm": 27}, "structure": {"cell": {"a": 9.701}, "sites": [["Y", "24e", 0.2492, 0, 0], ["In", "8c", 0.25, 0.25, 0.25], ["O", "4a", 0, 0, 0]], "relaxed_in": "r²SCAN", "starting_structure": "a calculated one from the Alexandria database"}, "ground_state": {"method": "r²SCAN", "program": "dft", "energy_above_hull_meV_per_atom": 57, "magnetic_order": "ferromagnetic", "kind_of_order_is_decided_in_this_method": false}, "notes_on_the_results": {"notes": ["The mean ε₁ first rises through zero at 0.45 eV, but with an ε₂ of 33 that is too damped to count as a plasmon. The lowest zero that is sharp, or has little loss, is the plasmon at 12.92 eV.", "Up to 8 eV, the mean ε₂ of the transitions between bands has local peaks of 35 at 0.8 eV, 29 at 1.5 eV and 11 at 4.8 eV. It is already over 1 at 0.3 eV, the lowest energy that is looked at, so no onset is given. A clear window, in which it stays under 1 just above the plasmon, is looked for only where the plasmon lies under 5 eV.", "The absorption of a small sphere of it in water has no strong, clear peak between 0.5 and 5 eV, but rises to 53 μm² per μm³ by 5 eV. The sphere's plasmon needs ε₁ near −3.5 and a small ε₂.", "The remaining notes are on the crystal's structure and ground state.", "The magnetic order is undecided, since the lowest states are too close to rank with confidence. DFT often gives a metal weak moments that the real one lacks, so this one's may not be real."]}, "run_times": {"this_property": ["r²SCAN single point with independent-particle optics (9 atoms, 432 k-points, 94 empty bands, spin-polarised): 14 min on 4 vCPUs (AMD EPYC)."]}}